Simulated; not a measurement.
{"formula": "SrZnGa", "space_group": "Imm2", "property": "electric field gradients and quadrupole couplings", "method": {"name": "r²SCAN", "program": "dft", "known_error": "In our tests on 74 crystals, 83 quadrupole couplings of various elements lay typically 10% from the measured ones, and within 25% four times in five, though small ones can be far off."}, "notes": ["The gradients are for atoms at rest. Vzz is the tensor's principal value of largest size. A coupling is the size of eQVzz/h, for the isotope's tabulated quadrupole moment Q (Stone, IAEA, INDC(NDS)-0833, 2021). A site's number counts its element's sites in the structure's order."], "caution": "Some of these results are doubtful; see the notes after them.", "values": {"sites": {"Sr1": {"Vzz_1e21_V_per_m2": 2.6, "asymmetry": 0.55, "isotope": "87Sr", "quadrupole_coupling_size_MHz": 19.2, "highest_NQR_line_MHz": 3.11}, "Sr2": {"Vzz_1e21_V_per_m2": -1.51, "asymmetry": 0.6, "isotope": "87Sr", "quadrupole_coupling_size_MHz": 11.1, "highest_NQR_line_MHz": 1.8}, "Zn": {"Vzz_1e21_V_per_m2": 7.52, "asymmetry": 0.23, "isotope": "67Zn", "quadrupole_coupling_size_MHz": 22.2, "highest_NQR_line_MHz": 6.59}, "Ga": {"Vzz_1e21_V_per_m2": 4.8, "asymmetry": 0.03, "Vzz_axis": "towards a neighbouring Ga", "isotope": "69Ga", "quadrupole_coupling_size_MHz": 19.8, "highest_NQR_line_MHz": 9.91}}}, "structure": {"cell": {"a": 4.628, "b": 7.661, "c": 7.956}, "sites": [["Sr", "2a", 0, 0, 0], ["Sr", "2b", 0, 0.5, 0.0758], ["Zn", "4d", 0, 0.2067, 0.373], ["Ga", "4d", 0, 0.3101, 0.7068]], "relaxed_in": "r²SCAN", "starting_structure": "a calculated one from the Open Quantum Materials Database"}, "ground_state": {"method": "r²SCAN", "program": "dft", "energy_above_hull_meV_per_atom": 0, "magnetic_order": "none"}, "notes_on_the_results": {"notes": ["Among the atoms of Ga, Vzz lies along 2 different directions.", "By Löwdin's projections, Ga's p orbital along the axis of Vzz holds 0.78 electrons, and the two across it 0.98 each on average. These counts move charge from anions to cations, so they compare only between sites with like neighbours, and to about 0.03 electron. In our tests an imbalance of under 0.2 electron followed the gradient poorly.", "At Sr1, Sr2 and Zn, a coarser mesh of k-points may change the gradient by up to a quarter, or by 0.04 × 10²¹ V/m² where it is small."]}, "run_times": {"this_property": ["r²SCAN single point with electric field gradients (6 atoms, 2,916 k-points): 24 s on 16 vCPUs (AMD EPYC).", "r²SCAN single point with electric field gradients (6 atoms, 1,296 k-points): 39 s on 4 vCPUs (AMD EPYC).", "r²SCAN single point (6 atoms, 720 k-points): 33 s on 4 vCPUs (AMD EPYC).", "Together these used 11 vCPU-minutes."]}}